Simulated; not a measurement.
{"formula": "LaOF", "space_group": "P4/nmm", "property": "dielectric response", "method": {"name": "r²SCAN perturbation theory, at 0 K", "program": "dft", "known_error": "In our tests against measurements, in r²SCAN, electronic permittivities of main-group and closed-shell compounds were typically 4% too high (65 crystals), and static ones under 20 were 4% off (85, mostly measured at room temperature)."}, "notes": ["The indices and the reflectance, at normal incidence, hold well below the gap and above the vibrations, and the polarisability is by Clausius and Mossotti's relation. A single permittivity is a mean over directions, and the single index and the reflectance follow from the mean electronic permittivity. The principal indices are listed lowest first, and the birefringence is their spread.", "Tensors have x along a and y in the plane of a and b, and a Born tensor is that of the atom at its site's listed position, with a row for each direction of the field.", "The listed frequencies are harmonic, at Γ and transverse, with each degenerate set given once. Stability away from Γ wasn't calculated.", "The remaining notes are on the crystal's structure and ground state.", "The gap in r²SCAN is typically 20 to 30% too narrow, by our tests."], "values": {"static_permittivity": 14.2, "electronic_permittivity": 3.38, "ionic_permittivity": 10.8, "refractive_index": 1.84, "principal_refractive_indices": [1.765, 1.874, 1.874], "birefringence": 0.109, "reflectance_below_the_gap": 0.087, "electronic_polarisability_Å3_per_formula_unit": 5.11, "static_permittivity_tensor": [[15.7, 0, 0], [0, 15.7, 0], [0, 0, 11.1]], "electronic_permittivity_tensor": [[3.51, 0, 0], [0, 3.51, 0], [0, 0, 3.12]], "born_charges_e": [{"site": "La", "mean": 3.96, "tensor": [[4.14, 0, 0], [0, 4.14, 0], [0, 0, 3.59]]}, {"site": "O", "mean": -2.51, "tensor": [[-2.85, 0, 0], [0, -2.85, 0], [0, 0, -1.82]]}, {"site": "F", "mean": -1.45, "tensor": [[-1.29, 0, 0], [0, -1.29, 0], [0, 0, -1.77]]}], "infrared_active_frequencies_cm-1": [160, 224, 285, 490], "permittivity_that_each_adds": [3.11, 2.55, 5.01, 0.12], "other_optical_frequencies_cm-1": [124, 164, 223, 260, 350, 430], "highest_polar_longitudinal_frequency_cm-1": 544}, "structure": {"origin_choice": 2, "cell": {"a": 4.076, "c": 5.825}, "sites": [["La", "2c", 0.25, 0.25, 0.2156], ["O", "2a", 0.75, 0.25, 0], ["F", "2b", 0.75, 0.25, 0.5]], "relaxed_in": "r²SCAN", "starting_structure": "a calculated one from the Materials Project"}, "ground_state": {"method": "r²SCAN", "program": "dft", "energy_above_hull_meV_per_atom": 0, "magnetic_order": "none"}, "notes_on_the_results": {"notes": ["Of the 10.8 that the ions add to the mean permittivity, 5.01 comes from the vibration at 285 cm⁻¹ (kinetic energy 90% O), 3.11 from that at 160 cm⁻¹ (89% F and 11% La) and 2.55 from that at 224 cm⁻¹ (73% F and 18% La). The polar vibrations' mean frequency, weighted by what each adds and taken over inverse squares, is 215 cm⁻¹.", "The lowest optical vibration's kinetic energy is 100% La, and the highest one's 81% O and 16% F.", "The structure's symmetry forbids piezoelectricity."]}, "run_times": {"this_property": ["r²SCAN DFPT Γ-point phonons, permittivity and Born charges with their ground state (6 atoms, 96 k-points): 45 s on 4 vCPUs (AMD EPYC)."]}}